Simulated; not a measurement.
{"formula": "La2GaAl", "space_group": "P4/mmm", "property": "electric field gradients and quadrupole couplings", "method": {"name": "r²SCAN", "program": "dft", "known_error": "In our tests on 74 crystals, 83 quadrupole couplings of various elements lay typically 10% from the measured ones, and within 25% four times in five, though small ones can be far off."}, "notes": ["The gradients are for atoms at rest. Vzz is the tensor's principal value of largest size. A coupling is the size of eQVzz/h, for the isotope's tabulated quadrupole moment Q (Stone, IAEA, INDC(NDS)-0833, 2021)."], "caution": "Some of these results are doubtful; see the notes after them.", "values": {"sites": {"La": {"Vzz_1e21_V_per_m2": -0.07, "asymmetry": 0.0, "isotope": "139La", "quadrupole_coupling_size_MHz": 0.333, "highest_NQR_line_MHz": 0.071}, "Ga": {"Vzz_1e21_V_per_m2": 0.1, "asymmetry": 0.0, "isotope": "69Ga", "quadrupole_coupling_size_MHz": 0.408, "highest_NQR_line_MHz": 0.204}, "Al": {"Vzz_1e21_V_per_m2": -0.09, "asymmetry": 0.0, "Vzz_axis": "along c", "isotope": "27Al", "quadrupole_coupling_size_MHz": 0.311, "highest_NQR_line_MHz": 0.093}}}, "structure": {"cell": {"a": 3.788, "c": 7.602}, "sites": [["La", "2g", 0, 0, 0.2461], ["Ga", "1c", 0.5, 0.5, 0], ["Al", "1d", 0.5, 0.5, 0.5]], "relaxed_in": "r²SCAN", "starting_structure": "a calculated one from the Alexandria database"}, "ground_state": {"method": "r²SCAN", "program": "dft", "energy_above_hull_meV_per_atom": 78, "magnetic_order": "none"}, "notes_on_the_results": {"notes": ["At Al, a coarser mesh of k-points changes the gradient by 10%.", "By Löwdin's projections, Al's p orbital along the axis of Vzz holds 0.69 electrons, and the two across it 0.70 each on average. These counts move charge from anions to cations, so they compare only between sites with like neighbours, and to about 0.03 electron. In our tests an imbalance of under 0.2 electron followed the gradient poorly.", "At La and Ga, a coarser mesh of k-points may change the gradient by up to a quarter, or by 0.04 × 10²¹ V/m² where it is small.", "The remaining notes are on the crystal's structure and ground state.", "Another structure of this formula, one from Alexandria in space group Amm2, lies 56 meV per atom below the crystal."]}, "run_times": {"this_property": ["r²SCAN single point with electric field gradients (4 atoms, 8,820 k-points): 12 s on 16 vCPUs (Intel Xeon).", "r²SCAN single point with electric field gradients (4 atoms, 3,584 k-points): 22 s on 4 vCPUs (Intel Xeon).", "r²SCAN single point (4 atoms, 1,960 k-points): 15 s on 4 vCPUs (Intel Xeon).", "Together these used 5.7 vCPU-minutes."]}}